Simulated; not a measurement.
{"material": "amorphous In₈₃Sn₁₇ oxide", "nominal_atomic_percent": {"In": 32.11, "O": 61.32, "Sn": 6.58}, "how_its_cells_were_made": "The learned potential PET-MAD-S 1.6 cooled 6 melts of about 100 atoms (starting temperature 3100 to 3400 K) at 71 to 230 K/ps, with its pressure corrected to DFT's, to 45% of their starting temperature, and then to 300 K in a few ps. VASP, in r²SCAN+rVV10 without spin, then relaxed each glass's atoms and volume at 0 K. Springs kept the hot anions from pairing. So fast a quench leaves more disorder than a real glass has, and the composition may really crystallise or unmix.", "remarks": ["Some of these results are doubtful; see the notes after them."], "cell": "Number 5 of 5. One cell's values scatter about the glass's.", "atoms_in_the_cell": {"In": 32, "O": 60, "Sn": 6}, "structure": {"method": "A learned potential's quench, last relaxed in r²SCAN+rVV10 by our DFT code.", "cubic_cell_side_angstrom": 10.986, "positions_angstrom": {"In": [[1.97, 4.93, 6.11], [1.48, 5.35, 9.37], [10.64, 2.6, 3.66], [0.13, 10.47, 1.87], [5.49, 8.32, 6.24], [3.73, 10.45, 0.62], [7.73, 4.9, 10.15], [2.58, 2.38, 8.17], [10.82, 8.08, 6.89], [4.51, 6.68, 0.49], [7.77, 6.27, 7.32], [1.95, 7.62, 4.31], [5.06, 8.78, 3.07], [5.02, 10.84, 8.93], [6.76, 8.07, 9.71], [2.44, 1.32, 3.15], [9.81, 3.19, 7.48], [10.06, 8.05, 10.0], [1.0, 10.69, 9.38], [10.9, 0.34, 5.91], [7.52, 6.44, 2.15], [2.95, 4.53, 2.81], [8.1, 2.59, 1.0], [3.0, 7.97, 8.81], [4.68, 5.2, 8.14], [10.96, 2.51, 10.61], [10.64, 5.1, 1.56], [3.0, 10.42, 6.14], [5.6, 1.54, 3.23], [7.6, 0.09, 6.21], [7.24, 10.45, 1.09], [4.8, 2.3, 5.92]], "O": [[5.14, 10.69, 2.23], [8.56, 4.8, 1.15], [5.32, 6.62, 2.84], [8.38, 9.32, 10.39], [0.49, 0.62, 3.78], [1.5, 0.54, 7.24], [3.74, 0.83, 4.69], [9.04, 7.51, 5.95], [10.48, 2.39, 5.67], [1.74, 3.22, 3.8], [1.58, 6.13, 2.46], [4.84, 7.01, 9.36], [3.61, 3.72, 6.76], [8.59, 6.66, 9.27], [7.41, 1.29, 2.41], [1.99, 0.32, 1.42], [6.71, 9.41, 4.87], [6.39, 3.53, 0.17], [10.3, 0.53, 10.4], [2.47, 6.83, 10.59], [7.06, 8.62, 2.32], [4.45, 1.17, 10.49], [10.17, 2.53, 1.6], [4.15, 9.27, 7.47], [1.25, 9.17, 5.8], [6.95, 10.81, 8.14], [2.81, 6.14, 7.72], [5.62, 9.64, 10.62], [3.6, 3.88, 9.48], [1.09, 8.78, 2.82], [6.62, 6.59, 0.28], [6.68, 4.73, 8.34], [3.99, 4.79, 1.09], [6.53, 1.51, 5.22], [0.62, 7.25, 8.66], [7.45, 5.54, 4.12], [9.21, 1.07, 7.52], [7.65, 0.99, 10.66], [9.05, 4.84, 6.47], [9.15, 10.16, 2.28], [0.95, 3.92, 7.77], [9.35, 3.46, 9.52], [3.85, 8.67, 4.78], [0.54, 6.38, 5.46], [10.29, 9.63, 8.37], [3.98, 2.36, 2.04], [9.27, 7.28, 3.26], [3.28, 5.75, 4.59], [0.62, 9.26, 0.08], [5.62, 6.2, 6.27], [5.01, 3.56, 4.16], [6.95, 8.16, 7.66], [4.14, 1.07, 7.48], [1.66, 1.66, 9.8], [3.57, 8.37, 1.46], [10.19, 4.6, 3.51], [9.26, 10.22, 5.28], [2.93, 9.89, 9.65], [0.91, 4.31, 0.08], [10.65, 6.91, 0.63]], "Sn": [[8.49, 9.05, 3.81], [4.46, 3.04, 0.15], [9.48, 5.9, 4.79], [5.44, 5.45, 4.46], [1.48, 7.71, 1.15], [8.71, 0.05, 9.23]]}}, "density": {"method": "The volume that VASP's r²SCAN+rVV10 gave after the learned potential's quench.", "known_error": "It was 4% from the measured density (root mean square) in 45 oxide glasses and dense films.", "g_per_cm3": 6.7}, "thermal_conductivity": {"method": "Calculated by the harmonic theory of Allen and Feldman, in r²SCAN+rVV10 without spin, by our plane-wave PAW DFT code. That relaxed the cell's atoms again at its volume, to 0.003 eV/Å, and found its force constants by perturbation theory, at 500 eV and Γ. They were interpolated to 4×4×4 wavevectors, with the long-ranged forces of the Born charges. A mode's diffusivity sums its couplings to the others by the heat flux, and we gave that sum's delta function a Gaussian's standard deviation of 1 meV, which is four spacings of the lower half of the modes. The modes have Bose–Einstein statistics, and the structure is frozen at every temperature. Anharmonicity, the long free paths of sound waves, any electrons' heat and a film's interfaces are left out.", "known_error": "It usually reads low, and it failed its check on films. For about 55 bulk oxide glasses at room temperature, it gave a median 0.8 of the measured value, and 0.65 to 1.1 for eight in ten. About a quarter of those were measured as diffusivities, which we multiplied by our own heat capacities. For 19 oxide and nitride films the median was 0.8 too, but that range was 0.5 to 1.6, and it predicted the changes between one laboratory's films no better than assuming none. In–Zn and In–Ga–Zn oxides read 0.45 to 0.75, and no oxide of Hf or Zr could be checked. Other temperatures are nearly unchecked, and the cold values can be much lower still, as Si₃N₄'s was at 100 K.", "at_300_k_w_per_m_k": 0.77, "along_x_y_and_z_at_300_k_w_per_m_k": [0.746, 0.757, 0.806], "by_temperature_w_per_m_k": {"100 K": 0.436, "150 K": 0.572, "200 K": 0.664, "250 K": 0.727, "300 K": 0.77, "400 K": 0.821, "500 K": 0.849, "600 K": 0.865}}, "dielectric_response": {"method": "Perturbation theory in r²SCAN+rVV10 by our DFT code, on a shifted 2×2×2 mesh, with the ions' part from the harmonic modes at Γ. One soft mode can dominate that part in a cell.", "known_error": "These weren't themselves checked against measurements. In 356 oxide cells both constants were a median 2% above those of a method in VASP, whose static constant erred by about 25% against measured oxides. That one was 1.6 to 1.8 times too high for five of nine films with much La or Zr, and only 0.4 to 0.6 of the four highest measured constants, those of Nb₂O₅, SrTa₂O₆, LaLuO₃ and a bismuth borate.", "electronic_dielectric_constant": 4.42, "static_dielectric_constant": 14.8, "mean_born_charges_e": {"In": 3.26, "O": -2.13, "Sn": 3.98}}, "notes_on_the_results": {"remarks": ["3 of the 6 melts showed Bragg peaks at first, and ended amorphous only when cooled again, faster.", "1 of the 6 melts ended with crystallites or stacked layers, and is left out."]}, "run_times": ["r²SCAN+rVV10 relaxation, perturbation theory with a field and Allen–Feldman sums in our DFT code (98 atoms): 784 s on 16 vCPUs (AMD EPYC)."]}